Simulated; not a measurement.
{"formula": "Zr5HgIn4", "space_group": "P4/mmm", "property": "orbital make-up of the electronic states", "method": {"name": "r²SCAN, with Löwdin's projections of the states", "program": "our DFT code", "known_error": "In our tests on 61 crystals, our DFT code and VASP agreed within 0.05 eV on a centre and 1 point on a share nine times in ten, but another choice of orbitals often changes a share by 10 to 60% of itself, and typically moves a centre by 0.1 eV, or by 0.3 for an early metal's d and 0.7 for a metal's p."}, "notes": ["Our DFT code projects the states on free atoms' orbitals, made orthogonal by Löwdin's method, and our own script averages over energy, so counts and shares are approximate.", "A shell's centre is the mean energy of the middle 80% of its filled states, over all its element's atoms, and its marks are the means around their 10% and 90% points. Its count includes its share of the bonds, so a formally empty shell has one too.", "Energies are from the Fermi level, and states are counted down to −17 eV. A shell may have gaps between its marks, so its centre is a mean and needn't be a level. Weight in a distant band can pull a mark far out, and the centre too.", "Densities of states are of both spins, and are converged to about 5%, except beside narrow peaks and in dips. Those at the Fermi level are averaged over about 0.1 eV, so beside a steep edge they take in its tail.", "The rest of the states lies in shells that aren't named, such as most elements' outer s, or in no orbital, as between the atoms. Most metals' empty p shells aren't projected on, so their neighbours' counts and shares take in part of that weight.", "These states are calculated without spin–orbit coupling, which would split Hg 5d and In 5p."], "structure": {"cell": {"a": 3.142, "c": 22.053}, "sites": [["Zr", "1a", 0, 0, 0], ["Zr", "2g", 0, 0, 0.2022], ["Zr", "2g", 0, 0, 0.4023], ["Hg", "1d", 0.5, 0.5, 0.5], ["In", "2h", 0.5, 0.5, 0.101], ["In", "2h", 0.5, 0.5, 0.3024]], "relaxed_in": "r²SCAN", "starting_structure": "a calculated one from the Alexandria database"}, "values": {"filled_shells": {"Zr 4d": {"electrons_per_atom": 3.2, "centre_eV": -1.57, "lower_mark_eV": -4.9, "upper_mark_eV": -0.3}, "Hg 5d": {"electrons_per_atom": 9.8, "centre_eV": -7.78, "lower_mark_eV": -8.4, "upper_mark_eV": -7.1}, "In 5s": {"electrons_per_atom": 1.1, "centre_eV": -6.18, "lower_mark_eV": -8.3, "upper_mark_eV": -3.0}, "In 5p": {"electrons_per_atom": 2.3, "centre_eV": -2.8, "lower_mark_eV": -6.6, "upper_mark_eV": -0.9}}, "states_at_the_fermi_level_per_eV_per_atom": 0.6, "mean_states_per_eV_per_atom_in_ranges_from_the_fermi_level": {"−1.5 to 0 eV": 0.78, "−0.3 to 0 eV": 0.64, "0 to 0.3 eV": 0.61, "0 to 1.5 eV": 0.56}, "shares_at_the_fermi_level_percent": {"Zr 4d": 80, "In 5p": 11, "In 5s": 2, "Hg 5d": 1, "the rest": 7}, "states_at_the_fermi_level_per_eV_per_atom_of_its_element": {"Zr 4d": 0.96, "Hg 5d": 0.033, "In 5s": 0.025, "In 5p": 0.16}}, "ground_state": {"method": "r²SCAN", "program": "our DFT code", "energy_above_hull_meV_per_atom": 0, "magnetic_order": "none"}, "notes_on_the_results": {"notes": ["Within 1.5 eV of the Fermi level the density of states, per eV and atom and averaged over about 0.1 eV, is highest (0.91) at −0.55 eV. It stays above half of that from −2.88 to +0.72 eV. Within 1.5 eV of the Fermi level it is lowest (0.42) at +0.85 eV."]}, "run_times": {"this_property": ["Our DFT code, r²SCAN single point with density of states (10 atoms, 363 k-points, 1,323-point k-mesh for the density of states): 11 s on 16 vCPUs (AMD EPYC)."]}}